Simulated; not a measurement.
{"formula": "Sr2SnS3F2", "space_group": "Pnma", "property": "relaxed structure and ground state", "method": {"name": "r²SCAN0", "program": "dft", "in_general": "The crystal is relaxed with density functional theory in a plane-wave PAW code, using r²SCAN0, a hybrid of r²SCAN with a quarter of exact exchange, with spin. DFT starts from a learned potential's guess (PET-MAD or PET-OMat) where that lies near the starting structure, and from the starting structure too where the guess goes far. A few collinear magnetic orders are tried wherever a moment survives, and the relaxation keeps the starting symmetry unless such an order lowers it. All this is at 0 K, for perfectly ordered crystals, without zero-point energy, spin–orbit coupling, a Hubbard U or long-range dispersion forces. Here r²SCAN relaxes each crystal first and searches its magnetic orders. r²SCAN0 then relaxes it again on a coarser k-mesh, and its energy is corrected to the usual mesh by the change that r²SCAN shows between the two. In HSE06, where we tested it, that leaves an error of about 2 meV per atom in an insulator, and up to 20 in a metal. Where both functionals give a crystal no moments and a gap of over 0.15 eV, and r²SCAN shows that the coarser mesh displaces its structure, that is corrected in the same way.", "caveats": ["r²SCAN0 is meant for wide gaps. In our tests, those that it put under 5 eV were 0.8 eV too wide on average."]}, "values": {"volume_Å3_per_atom": 20.86, "density_g_per_cm3": 4.26, "formation_energy_eV_per_atom": -2.487, "band_gap_eV": 4.3, "least_direct_gap_eV": 4.3, "magnetic_order": "none"}, "structure": {"cell": {"a": 5.949, "b": 18.816, "c": 5.963}, "sites": [["Sr", "8d", 0.2469, 0.0727, -0.0024], ["Sn", "4c", 0.3442, 0.25, 0.5739], ["S", "4c", 0.2501, 0.25, -0.0262], ["S", "8d", 0.2569, 0.6333, -0.0142], ["F", "8d", 0.0008, 0.4997, 0.2525]], "relaxed_in": "r²SCAN0", "starting_structure": "a measured one from the Crystallography Open Database", "before_relaxation": {"space_group": "Pnma", "cell": {"a": 5.936, "b": 18.842, "c": 5.949}, "sites": [["Sr", "8d", 0.247, 0.0736, 0.002], ["Sn", "4c", 0.335, 0.25, 0.553], ["S", "4c", 0.245, 0.25, 0.001], ["S", "8d", 0.246, 0.6338, 0.006], ["F", "8d", 0.027, 0.503, 0.232]]}}, "measured": ["Measured at an unlisted temperature: a = 5.936 Å, b = 18.842 Å and c = 5.949 Å (Inorganic Chemistry 45, 917, 2006; COD 4343867). The relaxed volume is 0.3% larger. In the measured cell, the relaxed fractional coordinates put every atom within 0.21 Å of its measured place."], "notes_on_the_results": {"notes": ["Relaxed Sr₂SnS₃F₂: space group Pnma, 32 atoms in the primitive cell, 20.86 Å³ per atom, 4.26 g/cm³", "Neighbours: Sr has 4 F (3 at 2.51 and 1 at 2.52 Å) and 5 S at 3.13 to 3.34 Å [1 more S at 3.88 Å]. Sn has 4 S (2 at 2.34, 1 at 2.43 and 1 at 2.45 Å) [SnS₄, with angles of 99, 103, 110 and 140°]. S1 has 2 Sn at 2.43 and 2.45 Å (96° apart) and 2 Sr at 3.34 Å. S2 has 1 Sn at 2.34 Å and 4 Sr at 3.13 to 3.26 Å. F has 4 Sr (3 at 2.51 and 1 at 2.52 Å). The shortest Sn–Sn distance is 3.64 Å.", "DFT ends in this structure both from the starting structure and from a learned potential's guess. Those two relaxations were in r²SCAN, from whose result r²SCAN0 went on.", "Formation energy: −2.487 eV per atom, from fcc Sr (space group Fm-3m, ferromagnetic in the lowest state that our search found in r²SCAN0, unlike the real metal), grey Sn (space group Fd-3m), orthorhombic S₈ (space group Fddd) and F₂ molecules.", "Magnetism: no moments.", "r²SCAN had relaxed the crystal to 21.06 Å³ per atom.", "Band gap (r²SCAN0): 4.30 eV, direct, at Γ. On this structure r²SCAN's gap is 2.66 eV, and direct. r²SCAN0 is meant for wide gaps. In our tests, those that it put under 5 eV were 0.8 eV too wide on average."]}, "run_times": {"this_calculation": ["The learned potential PET-MAD, first guess at the structure, which DFT may not use (32 atoms): 13 s on 4 vCPUs (Intel Xeon).", "r²SCAN single point, 3 runs (32 atoms): from 11 s (12 k-points) to 34 s (16 k-points, spin-polarised) on 4 vCPUs (AMD EPYC), summing to 67 s.", "r²SCAN single point, 2 runs (32 atoms, 80 k-points): 18 to 23 s each on 16 vCPUs (AMD EPYC).", "r²SCAN relaxation, 2 runs (32 atoms, 5 steps): 10 s (12 k-points) and 13 s (16 k-points) on 16 vCPUs (AMD EPYC).", "r²SCAN0 relaxation (32 atoms, 12 k-points, 5 steps): 60 s on 32 vCPUs (AMD EPYC).", "r²SCAN single point with band energies (32 atoms, 16 k-points, bands at 48 k-points): 36 s on 16 vCPUs (AMD EPYC).", "r²SCAN single point with band energies (32 atoms, 16 k-points, bands at 4 k-points): 18 s on 4 vCPUs (AMD EPYC).", "r²SCAN0 single point with band energies (32 atoms, 18 k-points, bands at 1 k-point): 70 s on 32 vCPUs (AMD EPYC).", "Together these used 1.7 vCPU-hours."]}}